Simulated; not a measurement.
{"formula": "Co2Ni2Pt3", "space_group": "C2/m", "property": "plasma frequency and Fermi velocity", "method": {"name": "r²SCAN", "program": "The DFT code and BoltzTraP2 26.3.1", "known_error": "In our tests on 28 metals, its plasma frequencies missed the measured ones by 13% in the median and were mostly too high, most of all in the magnets Fe and FeSn, at 1.7 and 2.6 times the measured."}, "notes": ["BoltzTraP2 interpolated the bands from 1662 irreducible k-points. The sums over the Fermi surface are at 300 K, without spin–orbit coupling. The plasma frequency is Drude's, unscreened. All electrons are taken to have one mean free path λ, which isn't calculated. Correlations that make electrons heavier are left out.", "These are the figures of the magnetic order that is given, and can change much with that order.", "The remaining notes are on the crystal's structure and ground state.", "r²SCAN puts the magnetic metals Cr, Fe and Co too low in energy beside many of their compounds, so one that has been made can seem unstable, most of all where that element is among its competing phases.", "r²SCAN can give a metal moments that are too large, or that the real one lacks, and can choose the wrong order."], "values": {"plasma_frequency_eV": 5.31, "rms_fermi_velocity_1e5_m_per_s": 4.13, "resistivity_times_mean_free_path_1e-16_ohm_m2": 9.29, "lowest_plasma_frequency_eV": 4.71, "highest_plasma_frequency_eV": 6.11, "resistivity_times_mean_free_path_along_best_axis_1e-16_ohm_m2": 6.87, "resistivity_times_mean_free_path_along_worst_axis_1e-16_ohm_m2": 12.2, "spin_polarisation_of_current_percent": 49}, "structure": {"cell": {"a": 9.136, "b": 2.749, "c": 7.159, "beta": 92.36}, "sites": [["Co", "4i", 0.1459, 0, 0.4626], ["Ni", "4i", 0.4589, 0, 0.3034], ["Pt", "2a", 0, 0, 0], ["Pt", "4i", 0.2676, 0, 0.8214]], "relaxed_in": "r²SCAN", "starting_structure": "a calculated one from the Alexandria database"}, "ground_state": {"method": "r²SCAN", "program": "dft", "energy_above_hull_meV_per_atom": 90, "magnetic_order": "ferromagnetic"}, "notes_on_the_results": {"notes": ["The plasma frequency is 6.11 eV along b, 5.01 at 7° from a and 4.71 at 7° from the normal to the ab plane, with a root mean square of 5.31.", "The resistivity times λ is 6.87 × 10⁻¹⁶ Ω m² along b, 10.5 along a and 12.2 normal to the ab plane, with a harmonic mean of 9.29.", "The mean plasma frequency is 4.59 eV for the majority spin and 2.67 eV for the minority spin, which add in squares. In these sums the two spins have 0.16 and 0.65 states per eV and atom, with root-mean-square velocities of 8.05 and 2.32 × 10⁵ m/s. With one relaxation time, the current's spin polarisation is 49%, in favour of the majority spin."]}, "run_times": {"this_property": ["r²SCAN single point with band energies, 9 runs (7 atoms, 1,080 k-points, spin-polarised): from 24 s to 40 s (both of those: bands at 416 k-points) on 16 vCPUs, summing to 4.4 min.", "BoltzTraP2, band interpolation and Boltzmann transport, 3 runs (7 atoms): from 30 s (18 bands, 216 irreducible k-points) to 48 s (19 bands, 1,662 irreducible k-points) on 4 vCPUs (AMD EPYC), summing to 1.9 min.", "Together these used 78 vCPU-minutes."]}}